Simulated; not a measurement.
{"formula": "TiMn3Co4", "space_group": "Im-3m", "property": "magnetic ground state among collinear orders", "method": {"name": "r²SCAN", "program": "dft", "known_error": "On metals of V to Ni other than oxides and halides in our tests, it told rightly whether a magnet has a net moment or is an antiferromagnet in 82 of 96, made strong magnets' net moments 14% too large on average, and gave moments to 13 of 22 that have no magnetic order. Its competing phases and elements may have used any of our builds. Put on one zero, their energies agreed within 0.13 meV per atom in nine of ten, but about one magnetic run in fifty ended in another state."}, "notes": ["The moments are spins alone, and a site's is that within a sphere whose radius is about 0.4 of its atom's shortest bond.", "The polarisation is averaged over about 0.1 eV.", "Moments that are too large can reverse the polarisation's sign, as they do in iron.", "r²SCAN puts the magnetic metals Cr, Fe and Co too low in energy beside many of their compounds, so one that has been made can seem unstable, most of all where that element is among its competing phases.", "In our tests r²SCAN made most magnetic metals' net moments too large, a few by over half. A weak moment can be several times too large, and even a large one may not be real.", "r²SCAN's large moments on Mn made several metals' volumes over 5% too large in our tests."], "caution": "Some of these results are doubtful; see the notes after them.", "structure": {"cell": {"a": 5.766}, "sites": [["Ti", "2a", 0, 0, 0], ["Mn", "6b", 0, 0.5, 0.5], ["Co", "8c", 0.25, 0.25, 0.25]], "relaxed_in": "r²SCAN", "starting_structure": "a calculated one from the Alexandria database"}, "values": {"magnetic_order": "ferrimagnetic", "kind_of_order_is_decided_in_this_method": true, "net_moment_μB_per_formula_unit": 13.16, "magnetisation_T": 1.6, "site_moments_μB": {"Ti": -0.79, "Mn": 3.18, "Co": 1.33}, "spin_polarisation_at_fermi_level_percent": 78, "list_of_orders": [{"order": "parallel spins on Mn and Co with Ti opposed", "energy_meV_per_magnetic_atom": 0}, {"order": "spins opposed in 1/4 of the Co–Mn pairs at 2.50 Å, 1/3 of the Mn–Mn pairs at 2.88 Å and 1/3 of the Co–Co pairs at 2.88 Å", "energy_meV_per_magnetic_atom": 141}, {"order": "spins opposed in 1/3 of the Co–Mn pairs at 2.50 Å, 2/3 of the Mn–Mn pairs at 2.88 Å and none of the Co–Co pairs at 2.88 Å", "energy_meV_per_magnetic_atom": 163}]}, "ground_state": {"method": "r²SCAN", "program": "dft", "energy_above_hull_meV_per_atom": 6}, "notes_on_the_results": {"notes": ["By their coarse meshes of k-points, the list's energies can be several meV off.", "This is the lowest state found from ten collinear starts. The list's distances and energies, per Mn or Co atom, are from rougher runs with fewer k-points, on the structure relaxed from parallel spins. With the two compared states relaxed and with the full k-points, the best other state whose large spins aren't parallel lies 121 meV per Mn or Co atom higher. The list leaves out further states, from +272 up."]}}